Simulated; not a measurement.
{"formula": "TiFeCoAl", "space_group": "F-43m", "property": "piezoelectric response", "method": {"name": "r²SCAN, from the Berry phases and stresses of strained cells, the Born charges and the vibrations at Γ, at 0 K", "program": "dft", "known_error": "In our tests of r²SCAN on three crystals like wurtzite, d₃₃ was 2 to 20% from the measured one, and a soft crystal's coefficients, or those whose electrons' and atoms' parts largely cancel, can be much further off."}, "notes": ["The coefficients are the independent ones of one domain, in Voigt's notation, with x along a and y in the plane of a and b. e is for a held strain, and d for a free crystal. Both change sign in the inverted crystal.", "The remaining notes are on the crystal's structure and ground state.", "In an intermetallic compound, boride, carbide or silicide of a transition metal, the gap in r²SCAN can be too wide as well as too narrow."], "structure": {"cell": {"a": 5.761}, "sites": [["Ti", "4a", 0, 0, 0], ["Fe", "4c", 0.25, 0.25, 0.25], ["Co", "4d", 0.75, 0.75, 0.75], ["Al", "4b", 0.5, 0.5, 0.5]], "relaxed_in": "r²SCAN", "starting_structure": "a calculated one from the Materials Project"}, "values": {"largest_longitudinal_e_C_per_m2": 0.45, "largest_longitudinal_d_pC_per_N": 1.5, "largest_shear_d_pC_per_N": 2.6, "size_of_hydrostatic_d_pC_per_N": 0.0, "largest_longitudinal_g_mV_m_per_N": 3.2, "largest_thickness_coupling_k2_percent": 0.1, "largest_shear_thickness_coupling_k2_percent": 0.2, "largest_clamped_film_e31f_C_per_m2": 0.4, "largest_harvesting_figure_GPa": 0.34, "e_C_per_m2": {"e14": -0.39}, "d_pC_per_N": {"d14": -2.6}, "elastic_constants_GPa": {"C11": 405, "C12": 108, "C44": 150}}, "ground_state": {"method": "r²SCAN", "program": "dft", "energy_above_hull_meV_per_atom": 0, "magnetic_order": "none"}, "notes_on_the_results": {"notes": ["The longitudinal e is largest in size along [111], at −0.45 C/m². Of that, −0.22 comes from the electrons with the atoms held, and −0.23 from the atoms' shifts, to which the vibration at 298 cm⁻¹ (52% Fe and 48% Ti, by kinetic energy) gives −0.26.", "A plate's most nearly longitudinal thickness vibration has a coupling k² of up to 0.1%, with the plate's normal along [111]. Along it, the static permittivity with the cell held is 53.0, and the stiffness against stretching is 408 GPa. A shear thickness vibration's k² is up to 0.2%, with the normal along [110]. Its motion is along (x, y, z) = (0.00, 0.00, 1.00), with an e of 0.39 C/m² in size and a stiffness at zero field of 150 GPa. The static permittivity along that normal is 53.0.", "In a film that its substrate holds in the plane, the transverse coefficient e₃₁,f, which is the charge on its faces for a stretch in the plane, is up to 0.40 C/m² in size, with the film's normal along (x, y, z) = (0.35, 0.35, 0.87). With that normal, e₃₁,f is +0.40 C/m² for a stretch along (x, y, z) = (0.71, −0.71, 0.00), against −0.03 for one across that. Of the +0.40, +0.20 comes from the electrons with the atoms held, and +0.20 from the atoms' shifts, to which the vibration at 298 cm⁻¹ (52% Fe and 48% Ti, by kinetic energy) gives +0.23. The harvesting figure e₃₁,f²/ε is up to 0.34 GPa, with the normal along (x, y, z) = (0.35, 0.35, 0.87), where the film's relative permittivity is 53.1.", "In size, the largest longitudinal d is 1.5 pC/N, along [111]. The largest voltage coefficient g of a plate with electrodes on its faces, which is d over the free crystal's permittivity, both along its normal, is 3.2 mV m/N, along [111]. The largest shear coefficient of any cut is 2.6 pC/N in size, with the field along [001], and the shear in the plane normal to the field. The crystal isn't polar, so an equal pressure on all sides gives no polarisation."]}, "run_times": {"this_property": ["r²SCAN DFPT Γ-point phonons, permittivity and Born charges with their ground state (4 atoms, 9×9×9 k-mesh, 16×16×16 k-mesh for the density and further k-points of its own for the field's response): 2.5 min on 4 vCPUs (Intel Xeon).", "r²SCAN single point with Berry-phase polarisation, 3 runs (4 atoms, 11×11×11 k-mesh): 6 to 13 s each on 4 vCPUs (AMD EPYC), summing to 31 s.", "Together these used 12 vCPU-minutes."]}}